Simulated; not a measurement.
{"formula": "WSi2", "space_group": "P6_222", "property": "point defect", "of": {"defect": "P on Si's site"}, "method": {"name": "HSE06 supercell at one k-point, with the atoms held where r²SCAN left them after a search in PBEsol, and corrected for its size", "program": "VASP 6.6.1, with our DFT code for the band gap and the permittivities, and pydefect 0.10.1 for the correction", "known_error": "Twenty donors' levels were 0.13 eV from measured ones on average, but the eight deeper than 0.1 eV were 0.3 off and the worst 1.2."}, "notes": ["Charges from +1 to −1 were calculated, in a supercell of 72 atoms whose images lie 10.3 Å apart. There, at one mean-value k-point, away from Γ, VASP relaxed eight defect structures with PBEsol, and then, with r²SCAN, the best at each charge that the defect held. A relaxation stops, often at its first step in the second functional, once it is predicted to gain under 4 meV more in the first or 8 meV in the second, and that gain is counted. One that runs out of steps may have up to 50 meV left. The size correction (after Kumagai and Oba) uses a static permittivity of 48 to 52 by axis.", "A DX centre isn't ruled out, since the search has missed that deep state of charge −1 in other such donors. Only the nearest neighbours are listed, so longer bonds may be left out.", "A shallow level's depth isn't the hybrid's own, since the model takes its mass and permittivity from the study in r²SCAN.", "The remaining notes are on the crystal's structure and ground state.", "A real form can lie above another if it is made at high pressure or temperature. DFT can also misrank two forms, as r²SCAN puts rutile above anatase, and hcp Co above bcc.", "In an intermetallic compound, boride, carbide or silicide of a transition metal, the gap in r²SCAN can be too wide as well as too narrow."], "caution": "Some of these results are doubtful; see the notes after them.", "structure": {"cell": {"a": 4.58, "c": 6.609}, "sites": [["W", "3c", 0.5, 0, 0], ["Si", "6i", 0.1636, 0.3272, 0]], "relaxed_in": "r²SCAN", "starting_structure": "a calculated one from the Materials Project"}, "values": {"host_band_gap_eV": 0.44, "stable_charges": [1, 0], "transition_levels": [{"charges": "+1/0", "above_valence_band_eV": 0.44, "below_conduction_band_eV": 0.0, "kind": "shallow donor"}]}, "ground_state": {"method": "r²SCAN", "program": "our DFT code", "energy_above_hull_meV_per_atom": 72, "magnetic_order": "none"}, "notes_on_the_results": {"notes": ["VASP then ran HSE06 on two of the defect's structures and on the perfect cell, with the atoms held. Those are the states that were stable in r²SCAN or might become so, and the hybrid hasn't tested any other charge. The valence-band top is the perfect cell's highest level, moved by r²SCAN's step from its k-point to the true top, and the gap of 0.4 eV is HSE06's by our DFT code. These values leave out spin–orbit coupling, which narrows the ground state's gap by 0.02 eV.", "As the Fermi level rises through the gap, the defect's charge goes from +1 to 0. (+1/0) is shallow: no deeper state of its electron was found, and a hydrogen-like model with a calculated band mass of 0.38 free-electron masses binds it by under 0.01 eV. No negative state was found to be stable in the gap.", "Counting from the valence-band top, the study from r²SCAN's energies, in the same gap, has (+1/0) shallow, under 0.01 eV from the conduction-band bottom by a hydrogen-like model.", "At a charge of +1, it has 5 W at 2.53 to 2.64 Å and 5 Si at 2.58 to 2.71 Å, where Si had 5 Si at 2.56 to 2.67 Å and 5 W at 2.58 to 2.67 Å.", "In HSE06 some of the charge is in a band at a charge of 0, so that state is left out.", "These further numbers aren't settled. A state at a charge of 0 isn't counted, since some of the charge is in a band. If it is counted, then by HSE06's own states, at +1 and 0, (+1/0) lies 0.07 eV inside the conduction band. The energy of so spread an electron depends on the cell. At its one k-point, the perfect crystal's lowest empty level lies 0.39 eV above the conduction-band bottom, and the electron gains up to 0.14 eV by exchange with itself.", "The remaining notes are on the crystal's structure and ground state.", "The crystal lies 72 meV per atom above another structure of this formula, a measured one (COD 1532195) in space group I4/mmm."]}, "run_times": {"this_property": ["Our DFT code, r²SCAN single point (9 atoms, 100 k-points): 5 s on 4 vCPUs (AMD EPYC).", "Our DFT code, HSE06 single point with band energies (9 atoms, 144 k-points, bands at 3 k-points): 39 s on 16 vCPUs (AMD EPYC).", "Our DFT code, r²SCAN single point with band energies (9 atoms, 245 k-points, bands at 4 k-points): 7 s on 4 vCPUs (AMD EPYC).", "Our DFT code, r²SCAN DFPT Γ-point phonons, permittivity and Born charges with their ground state (9 atoms, 245 k-points, 700-point k-mesh for the density and further k-points of its own for the field's response): 25 s on 16 vCPUs (AMD EPYC).", "pydefect, finite-size charge corrections, 8 runs: 2 s each on 4 vCPUs, summing to 16 s.", "Its runs, timed or not, include those on the perfect crystal, and the semilocal search for the defect's structures."]}}